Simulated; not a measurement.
{"formula": "La2O2(SO4)", "space_group": "C2/c", "property": "spin–orbit splittings at the band edges", "method": {"name": "r²SCAN with spin–orbit coupling", "program": "dft", "known_error": "In our tests on 11 semiconductors with no atom heavier than tellurium, r²SCAN's split-off energies were typically 5% under the measured ones (in Carrier and Wei, arXiv:cond-mat/0403409), while its gaps are usually too narrow, and its spin splittings have had only one test against measurement (Sakano et al., arXiv:1205.3005)."}, "notes": ["The bands, and so the gap, were made self-consistent with spin–orbit coupling, with no atom moved.", "The crystal has an inversion, which with time reversal keeps every level twofold, so no band's spins are split.", "Coordinates of k are in the reciprocal axes of the conventional cell.", "The remaining notes are on the crystal's structure and ground state.", "The gap in r²SCAN is typically 20 to 30% too narrow, by our tests."], "values": {"r²SCAN_gap_without_the_coupling_eV": 5.29, "r²SCAN_gap_with_the_coupling_eV": 5.3, "valence_top_at": "near k = (0.51, 0.3, −0.36)", "conduction_bottom_at": "Γ", "valence_spin_splitting_meV": 0, "valence_spin_splitting_coefficient_α_eV_Å": 0, "conduction_spin_splitting_meV": 0, "conduction_spin_splitting_coefficient_α_eV_Å": 0}, "measured": ["Measured: band gap 5.3 eV (monoclinic)."], "structure": {"cell": {"a": 14.41, "b": 4.289, "c": 8.387, "beta": 107.04}, "sites": [["La", "8f", 0.1673, 0.0058, 0.0836], ["S", "4e", 0, 0.442, 0.25], ["O", "8f", 0.001, 0.2387, 0.3942], ["O", "8f", 0.0888, 0.3658, 0.793], ["O", "8f", 0.2474, 0.4869, 0.6236]], "relaxed_in": "r²SCAN", "starting_structure": "a calculated one from the Materials Project"}, "ground_state": {"method": "r²SCAN", "program": "dft", "energy_above_hull_meV_per_atom": 0, "magnetic_order": "none"}, "notes_on_the_results": {"notes": ["Without the coupling, neither edge is a threefold level that lies clear of the other bands, so no split-off energy is given."]}, "run_times": {"this_property": ["r²SCAN+SOC single point with band energies (18 atoms, 36 k-points, with a search for the band edges): 4.0 min on 16 vCPUs (AMD EPYC)."]}}